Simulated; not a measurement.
{"formula": "Rb2TmYS4", "space_group": "P2/m", "property": "relaxed structure and formation energy", "method": {"name": "r²SCAN+rVV10", "program": "our DFT code"}, "notes": ["A learned potential took the relaxation's first steps, and DFT finished it. No distortion of lower symmetry was looked for, except any that an order of spins or orbitals brings, so the crystal may be unstable against one.", "The hull is built from a list of measured and predicted phases of these elements, in the same method. Most of those were relaxed by a learned potential and then loosely by DFT, which in a few left the potential's cell as it was.", "A label such as Rb1 counts that element's sites, in the structure's order.", "The formation energy is relative to bcc Rb, hcp Tm (taken without spin, though weak 5d moments would lower that metal by about 25 meV per atom in r²SCAN with 4f frozen), hcp Y (ferromagnetic in r²SCAN+rVV10, unlike the real metal; the moments lower that metal by about 40 meV per Y atom) and orthorhombic S₈.", "Our list of phases has no other structure of this formula, so none was compared.", "Tm is calculated as trivalent, with its 4f electrons held in the core, so their moment and levels are left out. Its PAW file is pslibrary's, regenerated with an added f projector that was set by agreement with VASP.", "Holding 4f in the core leaves false steps in formation energy from one lanthanide to the next. The energy above the hull mostly cancels these steps. A frozen 4f shell overstates the lanthanides' contraction. In our r²SCAN tests against measured cells, insulators' volumes were typically 2% too large with Pr or Nd and 1 to 2% too small with Dy to Tm, against 0.5% too large with Y, La or Lu. Tm's empty 4f level may really lie below the conduction band, and narrow the gap.", "The gap in r²SCAN+rVV10 is usually too narrow, unless a real 4f level lies inside it."], "values": {"formation_energy_eV_per_atom": -2.181, "energy_above_hull_meV_per_atom": 1, "band_gap_eV": 2.64, "gap_is_direct": true, "least_direct_gap_eV": 2.64, "density_g_per_cm3": 4.36, "volume_Å3_per_atom": 26.51, "magnetic_order_without_4f_moments": "none", "dimensions_of_bonding": 3, "is_polar": false, "nearest_neighbours_Å": {"Tm–S": 2.72, "Y–S": 2.75, "Rb–S": 3.28}, "neighbours": {"Rb1": "6 S at 3.28 Å", "Rb2": "6 S at 3.30 Å [RbS₆ octahedron, angles 75 to 105°]", "Tm": "6 S (2 at 2.72 and 4 at 2.73 Å) [TmS₆ octahedron, angles 85 to 95°]", "Y": "6 S (4 at 2.75 and 2 at 2.76 Å) [YS₆ octahedron, angles 85 to 95°]", "S1": "2 Tm at 2.73 Å, 1 Y at 2.76 Å and 3 Rb (1 at 3.28 and 2 at 3.30 Å)", "S2": "1 Tm at 2.72 Å, 2 Y at 2.75 Å and 3 Rb (2 at 3.28 and 1 at 3.30 Å)"}, "lowest_mixture_of_other_formulas": [{"formula": "RbTmS2", "space_group": "R-3m", "share_of_atoms": 0.5, "formation_energy_eV_per_atom": -2.182, "structure_is_from": "the Materials Project"}, {"formula": "RbYS2", "space_group": "R-3m", "share_of_atoms": 0.5, "formation_energy_eV_per_atom": -2.182, "structure_is_from": "the Materials Project"}], "energy_above_that_mixture_meV_per_atom": 1}, "structure": {"cell": {"a": 6.951, "b": 4.012, "c": 7.949, "beta": 106.94}, "sites": [["Rb", "1a", 0, 0, 0], ["Rb", "1e", 0.5, 0.5, 0], ["Tm", "1f", 0, 0.5, 0.5], ["Y", "1g", 0.5, 0, 0.5], ["S", "2m", 0.2271, 0, 0.6919], ["S", "2n", 0.2654, 0.5, 0.3067]], "relaxed_in": "r²SCAN+rVV10", "before_relaxation": {"source": "a calculated one from the Alexandria database", "space_group": "P2/m", "cell": {"a": 7.026, "b": 4.056, "c": 8.029, "beta": 106.94}, "sites": [["Rb", "1a", 0, 0, 0], ["Rb", "1e", 0.5, 0.5, 0], ["Tm", "1f", 0, 0.5, 0.5], ["Y", "1g", 0.5, 0, 0.5], ["S", "2m", 0.2268, 0, 0.6903], ["S", "2n", 0.2663, 0.5, 0.3084]]}}, "notes_on_the_results": {"notes": ["Through its 6 S, Tm shares edges with 2 Tm and 4 Y. Through its 6 S, Y shares edges with 4 Tm and 2 Y. That count leaves out Rb.", "No moments survive from a start with parallel spins.", "The band gap is direct, at Γ. The conduction bands are as low at the zone-boundary point k = (0.5, 0.5, −0.5), to within 0.01 eV. Here k is in the reciprocal axes of the conventional cell."], "on_the_method": {"known_error": "On compounds with a large volume per atom in our tests, it missed measured formation enthalpies by 0.06 eV per atom and volumes by 1.7% on average. Its competing phases and elements may have used any of our builds. Put on one zero, their energies agreed within 0.13 meV per atom in nine of ten, but about one magnetic run in fifty ended in another state."}}, "run_times": {"relaxation_and_ground_state": ["The learned potential PET-OMat, first guess at the structure, which DFT may not use (8 atoms): 6 s on 4 vCPUs (AMD EPYC).", "Our DFT code, r²SCAN+rVV10 single point, 2 runs (8 atoms): 9 s (200 k-points) and 11 s (48 k-points, spin-polarised) on 4 vCPUs.", "Our DFT code, r²SCAN+rVV10 relaxation (8 atoms, 48 k-points, 4 steps): 10 s on 4 vCPUs (Intel Xeon).", "Our DFT code, r²SCAN+rVV10 single point with band energies (8 atoms, 48 k-points, bands at 111 k-points): 6 s on 16 vCPUs (Intel Xeon).", "Our DFT code, r²SCAN+rVV10 single point with band energies (8 atoms, 48 k-points, bands at 21 k-points): 9 s on 4 vCPUs (Intel Xeon).", "Together these used 4.6 vCPU-minutes."]}}